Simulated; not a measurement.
{"formula": "Ca3Ru2Ge7", "space_group": "Cmmm", "property": "optical response and colour of a metal", "method": {"name": "r²SCAN", "program": "dft", "known_error": "In our tests on 21 metals, its reflectance near 633 nm missed the measured one by 4 percentage points in the median, but by 19 to 28 in copper, TiN and AuAl₂, and in an earlier test by 38 in VN."}, "notes": ["The spectrum is that of independent particles, without local fields or spin–orbit coupling. The free electrons' damping isn't calculated, but taken as 0.1 eV. The transitions between bands are smeared by 0.1 eV, and their lifetimes, which would smooth peaks and dips, are left out.", "A reflectance is a flat surface's at normal incidence, and the colour is that of its mirror reflection in daylight. They and ε are means over polarisations. The film is free-standing and has that mean ε, and the sunlight is AM1.5G. The sphere is far smaller than the wavelength, and a value for a range is a mean over photon energy.", "The lowest plasmon is taken as the first energy at which ε₁ rises through zero with an ε₂ under 2, or under 5 if that zero is sharp. The strongest peak of energy loss can lie far higher. Over 8 eV ε₁ often grazes zero, so the plasmon can be many eV wide, and another zero could have counted. Its energy hasn't been tested against measurement."], "structure": {"cell": {"a": 4.191, "b": 25.752, "c": 4.438}, "sites": [["Ca", "2a", 0, 0, 0], ["Ca", "4j", 0, 0.3177, 0.5], ["Ru", "4i", 0, 0.1267, 0], ["Ge", "2c", 0.5, 0, 0.5], ["Ge", "4i", 0, 0.2205, 0], ["Ge", "4i", 0, 0.4184, 0], ["Ge", "4j", 0, 0.0857, 0.5]], "relaxed_in": "r²SCAN", "starting_structure": "a calculated one from the Alexandria database"}, "values": {"unscreened_plasma_energy_of_free_electrons_eV": 4.08, "least_unscreened_plasma_energy_over_polarisations_eV": 2.44, "polarisation_of_plasmon_and_onset": "along a", "lowest_plasmon_eV": 15.87, "interband_onset_eV": null, "reflectance_percent": {"450 nm": 48, "550 nm": 47, "633 nm": 50, "650 nm": 51}, "permittivity_at_633_nm": {"ε1": -2.6, "ε2": 15}, "interband_ε2": {"0.5 eV": 65, "0.75 eV": 52, "1 eV": 35, "1.25 eV": 26, "1.5 eV": 22, "2 eV": 14, "3 eV": 13, "5 eV": 8.5}, "plasmonic_quality_−ε1/ε2_at_633_nm": 0.18, "colour_CIELAB": {"L*": 75, "a*": 3, "b*": 0, "C*": 3}, "sunlight_absorbed_by_an_opaque_piece_percent": 41, "daylight_through_a_10_nm_film_percent": 33, "width_of_hyperbolic_range_eV": 0.0, "absorption_of_a_small_sphere_in_water_um2_per_um3": {"400 to 700 nm": 17, "700 to 1350 nm": 6.6}, "mean_interband_ε2_from_800_to_2500_nm": 38}, "ground_state": {"method": "r²SCAN", "program": "dft", "energy_above_hull_meV_per_atom": 103, "magnetic_order": "none"}, "notes_on_the_results": {"notes": ["The free electrons' plasma energy is 4.08 eV (4.9 along a, 2.4 along b and 4.5 along c). The plasmon is given for light polarised along a, where the crystal conducts best. That polarisation's ε₁ first rises through zero at 2.02 eV, but with an ε₂ of 12 that is too damped to count as a plasmon. The lowest zero that is sharp, or has little loss, is the plasmon at 15.87 eV.", "For light polarised along a, the ε₂ of the transitions between bands is already over 1 at 0.3 eV, the lowest energy that is looked at, so no onset is given. A clear window, in which it stays under 1 just above the plasmon, is looked for only where the plasmon lies under 5 eV.", "At 633 nm, by axis, ε is −0.90 + 12i along a, −7.5 + 21i along b and 0.64 + 11i along c. Depending on the polarisation, it reflects 47% along a, 62% along b and 42% along c, a contrast of 20 points.", "The absorption of a small sphere of it in water has no strong, clear peak between 0.5 and 5 eV, but rises to 61 μm² per μm³ by 5 eV. The sphere's plasmon needs ε₁ near −3.5 and a small ε₂.", "From 1.91 eV to 3.69 eV, ε₁ is negative for one polarisation and positive for another, and that is the widest of several such stretches. But to count as hyperbolic it has to be larger in size than ε₂ in both, and no such range is 0.05 eV wide. Within that stretch it comes nearest at 2.42 eV, where ε is 5.5 + 13i along a, −5.7 + 13i along b and 3.9 + 11i along c."]}, "run_times": {"this_property": ["r²SCAN single point with independent-particle optics (12 atoms, 384 k-points, 192-point k-mesh for the optics, 177 bands, k·p interpolation between the k-points): 85 s on 16 vCPUs (Intel Xeon)."]}}